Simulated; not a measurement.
{"formula": "Ba2CoN2", "space_group": "I4/mmm", "property": "band gap", "method": {"name": "HSE06, without phonons or spin–orbit coupling", "program": "dft", "known_error": "In our tests on 44 magnetic insulators of 3d metals, HSE06 missed the measured gap, mostly an edge of absorption, by 0.7 eV on average, and was usually too wide."}, "notes": ["Whether the gap is direct is judged in the zone of the magnetic cell, which is twice as large as the crystal's primitive cell and folds its bands.", "HSE06 can open a false gap in a magnetic chalcogenide, pnictide or intermetallic compound of V, Cr, Fe, Co or Ni that is really a metal, or make a real gap far too wide: in one of our tests three times the measured one.", "The remaining notes are on the crystal's structure and ground state.", "r²SCAN can choose the wrong magnetic order, or give one to a crystal that really has none."], "values": {"band_gap_eV": 1.84, "gap_type": "indirect, but nearly direct", "least_direct_gap_eV": 1.86}, "structure": {"cell": {"a": 4.109, "c": 13.037}, "sites": [["Ba", "4e", 0, 0, 0.3503], ["Co", "2a", 0, 0, 0], ["N", "4e", 0, 0, 0.1355]], "relaxed_in": "r²SCAN", "starting_structure": "a calculated one from the Materials Project"}, "ground_state": {"method": "r²SCAN", "program": "dft", "energy_above_hull_meV_per_atom": 23, "band_gap_eV": 0.71, "magnetic_order": "antiferromagnetic"}, "run_times": {"this_property": ["HSE06 single point with band energies (10 atoms, 36 k-points, bands at 4 k-points, spin-polarised): 31 s on 16 vCPUs (Intel Xeon).", "PBEsol+U single point (10 atoms, 16 k-points, spin-polarised): 7 s on 4 vCPUs (Intel Xeon).", "PBEsol+U single point (10 atoms, 16 k-points, spin-polarised): 3 s on 16 vCPUs (Intel Xeon).", "PBEsol+U search for the lowest filling of the orbitals (10 atoms, 16 k-points, spin-polarised, light settings): 27 s on 4 vCPUs (Intel Xeon).", "HSE06 single point with band energies (10 atoms, 36 k-points, bands at 4 k-points, spin-polarised): 2.1 min on 16 vCPUs (Intel Xeon).", "Together these used 45 vCPU-minutes."]}}